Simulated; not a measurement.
{"formula": "Hg2SO4", "space_group": "P2/c", "property": "relaxed structure and ground state", "method": {"name": "rVV10", "program": "VASP 6.6.1", "in_general": "The crystal is relaxed with density functional theory in VASP, a plane-wave PAW code, using rVV10, a nonlocal van der Waals functional, with spin. DFT starts from a learned potential's guess (PET-MAD or PET-OMat) where that lies near the starting structure, and from the starting structure too where the guess goes far. A few collinear magnetic orders are tried wherever a moment survives, and the relaxation keeps the starting symmetry unless such an order lowers it. All this is at 0 K, for perfectly ordered crystals, without zero-point energy, spin–orbit coupling or a Hubbard U. VASP gives the energies, forces and stresses, and our own optimiser moves the atoms and the cell, with the stress corrected for the finite cutoff."}, "values": {"volume_Å3_per_atom": 17.27, "density_g_per_cm3": 6.83, "formation_energy_eV_per_atom": -0.962, "band_gap_eV": 1.66, "least_direct_gap_eV": 2.34, "magnetic_order": "none"}, "structure": {"cell": {"a": 6.396, "b": 4.447, "c": 8.512, "beta": 92.78}, "sites": [["Hg", "4g", 0.3082, 0.0627, 0.0282], ["S", "2e", 0, 0.4429, 0.25], ["O", "4g", 0.0013, 0.2379, 0.1047], ["O", "4g", 0.1967, 0.3805, 0.7602]], "relaxed_in": "rVV10", "starting_structure": "a measured one from the Crystallography Open Database", "before_relaxation": {"space_group": "P2/c", "cell": {"a": 6.277, "b": 4.429, "c": 8.36, "beta": 91.7}, "sites": [["Hg", "4g", 0.3068, 0.0529, 0.0203], ["S", "2e", 0, 0.4326, 0.25], ["O", "4g", 0.0038, 0.228, 0.1058], ["O", "4g", 0.1943, 0.3901, 0.7586]]}}, "measured": ["Measured at 295 K: a = 6.277 Å, b = 4.429 Å, c = 8.360 Å and β = 91.70° (Weil, Acta Crystallographica E, 2014; COD 2239823). The relaxed volume is 4.1% larger. In the measured cell, the relaxed fractional coordinates put every atom within 0.08 Å of its measured place."], "notes_on_the_results": {"notes": ["Relaxed Hg₂SO₄: space group P2/c, 14 atoms in the primitive cell, 17.27 Å³ per atom, 6.83 g/cm³", "Neighbours: Hg has 3 O (1 at 2.24, 1 at 2.60 and 1 at 2.75 Å) and 1 Hg at 2.58 Å [HgO₃, with angles of 69, 75 and 82°; 1 more O at 2.90 Å]. S has 4 O (2 at 1.48 and 2 at 1.54 Å). O1 has 1 S at 1.54 Å and 2 Hg at 2.24 and 2.60 Å. O2 has 1 S at 1.48 Å and 1 Hg at 2.75 Å (S–O–Hg 120°).", "The strongest bonds, judged by their lengths, form chains, and the shortest contact between those is Hg–O at 2.60 Å.", "Formation energy: −0.962 eV per atom, from bcc Hg (space group Im-3m; rVV10 puts this form 18 meV per atom lower than α-Hg), orthorhombic S₈ (space group Fddd) and O₂ molecules.", "Magnetism: no moments survive from a start with parallel spins.", "Band gap (rVV10): 1.66 eV, indirect, from the zone-boundary point k = (0.5, 0.5, 0) to the zone-boundary point k = (0.5, 0, 0). The least direct gap is 2.34 eV, at the zone-boundary point k = (0.5, 0, 0). Here k is in the reciprocal axes of the conventional cell."]}, "run_times": {"this_calculation": ["VASP, rVV10 single point (14 atoms, 24 k-points, spin-polarised, light settings): 80 s on 16 vCPUs (AMD EPYC).", "The learned potential PET-OMat, finite-difference Hessian to precondition DFT's relaxation, 2 runs (14 atoms): 11 s each on 4 vCPUs (AMD EPYC).", "VASP, rVV10 relaxation, 2 runs (14 atoms): 6.3 min (24 k-points, 6 steps) and 7.6 min (90 k-points, 3 steps) on 16 vCPUs (AMD EPYC).", "VASP, rVV10 single point with band energies (14 atoms, 48 k-points, bands at 113 k-points): 4.4 min on 16 vCPUs (AMD EPYC).", "Together these used 5.3 vCPU-hours."]}}